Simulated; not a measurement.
{"formula": "Na2BiAsSe4", "space_group": "P2/m", "property": "effective masses", "method": {"name": "r²SCAN+rVV10 without spin–orbit coupling or phonons, as the bare bands' conductivity masses, averaged over each edge's carriers at 300 K", "program": "The DFT code and BoltzTraP2 26.3.1", "known_error": "Without spin–orbit coupling, masses in compounds of Tl, Pb, Bi, Po or At can be far off, and in our tests on two lead chalcogenides were about four times the measured ones or more."}, "notes": ["A carrier's mass is the harmonic mean over directions.", "The distance to the next band is the least at one k-point, among the states within 0.1 eV of the edge.", "Spin–orbit coupling on its heavy atoms can change the masses markedly.", "Coordinates of k are in the reciprocal axes of the conventional cell.", "The remaining notes are on the crystal's structure and ground state.", "With spin–orbit coupling a gap in r²SCAN+rVV10 is usually too narrow, so it needn't be nearer the real one than the gap without."], "caution": "The crystal's structure or ground state is in some doubt; see the notes after the results.", "values": {"electron_mass_mₑ": 0.19, "electron_masses_by_direction_mₑ": {"along b": 0.12, "along a": 0.15, "normal to the ab plane": 0.8}, "electron_density_of_states_mass_mₑ": 0.23, "effective_density_of_conduction_states_at_300_K_per_cm3": 2.9e+18, "conduction_bottom_at": "zone-boundary point k = (0, 0, 0.5)", "distance_to_the_next_conduction_band_eV": 1.01, "hole_mass_mₑ": 1.1, "hole_masses_by_direction_mₑ": {"along b": 0.58, "at 7° from a": 1.3, "at 7° from the normal to the ab plane": 3.7}, "hole_density_of_states_mass_mₑ": 3.2, "effective_density_of_valence_states_at_300_K_per_cm3": 1.4e+20, "valence_top_at": "near k = (0.48, 0.13, −0.02)", "distance_to_the_next_valence_band_eV": 0.15}, "structure": {"cell": {"a": 7.026, "b": 4.039, "c": 7.328, "beta": 108.53}, "sites": [["Na", "1a", 0, 0, 0], ["Na", "1e", 0.5, 0.5, 0], ["Bi", "1f", 0, 0.5, 0.5], ["As", "1g", 0.5, 0, 0.5], ["Se", "2m", 0.2641, 0, 0.7359], ["Se", "2n", 0.2759, 0.5, 0.2753]], "relaxed_in": "r²SCAN+rVV10", "starting_structure": "a calculated one from the Alexandria database"}, "ground_state": {"method": "r²SCAN+rVV10", "program": "dft", "energy_above_hull_meV_per_atom": 49, "magnetic_order": "none"}, "notes_on_the_results": {"notes": ["The remaining notes are on the crystal's structure and ground state.", "Spin–orbit coupling narrows the gap in r²SCAN+rVV10 little, if at all. In our tests on such compounds of Pb, Bi or Po, that gap was typically 20 to 30% narrower than HSE06's, which may itself be too wide."]}, "run_times": {"this_property": ["r²SCAN+rVV10 single point with band energies, 2 runs (8 atoms, 50 k-points): 12 s (bands at 1 k-point) and 30 s (bands at 78 k-points) on 4 vCPUs (Intel Xeon).", "r²SCAN+rVV10 single point with band energies, 4 runs (8 atoms, 50 k-points): from 12 s (bands at 283 k-points) to 25 s (bands at 320 k-points) on 16 vCPUs (Intel Xeon), summing to 81 s.", "BoltzTraP2, band interpolation and Boltzmann transport (8 atoms, 3 bands, 586 irreducible k-points): 6 s on 4 vCPUs (AMD EPYC).", "Together these used 25 vCPU-minutes."]}}